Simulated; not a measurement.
{"formula": "HoNiP", "space_group": "P6_3/mmc", "property": "plasma frequency and Fermi velocity", "method": {"name": "r²SCAN", "program": "Our DFT code and BoltzTraP2 26.3.1", "known_error": "In our tests on 28 metals, its plasma frequencies missed the measured ones by 13% in the median and were mostly too high, most of all in the magnets Fe and FeSn, at 1.7 and 2.6 times the measured."}, "notes": ["BoltzTraP2 interpolated the bands from 10400 irreducible k-points. The sums over the Fermi surface are at 300 K, without spin–orbit coupling. The plasma frequency is Drude's, unscreened. All electrons are taken to have one mean free path λ, which isn't calculated. Correlations that make electrons heavier are left out.", "The remaining notes are on the crystal's structure and ground state.", "Ho is calculated as trivalent, with its 4f electrons held in the core, so their moment and levels are left out. Its PAW file is pslibrary's, regenerated with an added f projector that was set by agreement with VASP."], "caution": "Some of these results are doubtful; see the notes after them.", "values": {"plasma_frequency_eV": 3.64, "rms_fermi_velocity_1e5_m_per_s": 4.3, "resistivity_times_mean_free_path_1e-16_ohm_m2": 17.0, "lowest_plasma_frequency_eV": 3.2, "highest_plasma_frequency_eV": 3.84, "resistivity_times_mean_free_path_along_best_axis_1e-16_ohm_m2": 16.3, "resistivity_times_mean_free_path_along_worst_axis_1e-16_ohm_m2": 18.4}, "structure": {"cell": {"a": 3.863, "c": 15.318}, "sites": [["Ho", "2a", 0, 0, 0], ["Ho", "2b", 0, 0, 0.25], ["Ni", "4f", "1/3", "2/3", 0.1288], ["P", "4f", "1/3", "2/3", 0.6227]], "relaxed_in": "r²SCAN", "starting_structure": "a calculated one from the Open Quantum Materials Database"}, "ground_state": {"method": "r²SCAN", "program": "our DFT code", "energy_above_hull_meV_per_atom": 0, "magnetic_order_without_4f_moments": "none"}, "notes_on_the_results": {"notes": ["The plasma frequency is 3.84 eV in the ab plane and 3.20 along c, with a root mean square of 3.64. On their own k-mesh, these sums have 0.45 states per eV and atom at the Fermi level.", "The resistivity times λ is 16.3 × 10⁻¹⁶ Ω m² in the ab plane and 18.4 along c, with a harmonic mean of 17.0.", "These figures aren't quite converged: between the two densest k-meshes that were used, the lowest, the middle and the highest plasma frequency differ by 0.16, 0.01 and 0.01 eV, and their root mean square by 2%."]}, "run_times": {"this_property": ["Our DFT code, r²SCAN single point with band energies (12 atoms, 300 k-points, bands at 38 k-points): 22 s on 4 vCPUs (AMD EPYC).", "Our DFT code, r²SCAN single point with band energies, 24 runs (12 atoms, 300 k-points): from 8 s (bands at 99 k-points) to 40 s (bands at 1,156 k-points) on 16 vCPUs (AMD EPYC), summing to 10 min.", "BoltzTraP2, band interpolation and Boltzmann transport, 5 runs (12 atoms, 11 bands): from 4 s (38 irreducible k-points) to 22 s (1,456 irreducible k-points) on 4 vCPUs (Intel Xeon), summing to 44 s.", "BoltzTraP2, band interpolation and Boltzmann transport, 2 runs (12 atoms, 11 bands): 87 s (3,672 irreducible k-points) and 11 min (10,400 irreducible k-points) on 32 vCPUs (Intel Xeon).", "Together these used 9.5 vCPU-hours."]}}